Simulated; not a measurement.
{"what": "the F 1s, In 3d and O 1s XPS lines at a defect", "defect": "a vacancy of O", "passivant": "2 F", "place": "6.5 Å into the amorphous In₂O₃ from interface 1, amorphous In₂O₃ under amorphous HfO₂", "stack": "amorphous HfO₂ on amorphous In₂O₃", "series": ["XPS lines: 2 F at the O vacancy of amorphous In₂O₃ in a stack of amorphous HfO₂ on amorphous In₂O₃, by its depth at interface 1, amorphous In₂O₃ under amorphous HfO₂"], "model": "The clean cell has 250 atoms and is 11.0 × 11.0 Å in the plane. It repeats 14 Å of amorphous In₂O₃ and 12 Å of amorphous HfO₂, with no vacuum. The periodic stack has 14 Å of amorphous In₂O₃ and 12 Å of amorphous HfO₂, with two abrupt interfaces and no hydrogen. Both glasses were melted and quenched together, with walls to keep their cations from mixing, on the learned potential NEP89, and then annealed on the learned potential PET-MAD, while a restraint kept the layers from polarising along the normal. This one was chosen from 8 that r²SCAN relaxed, by their energies, gaps, built-in fields and odd coordinations. r²SCAN aged it by keeping whichever of 420 local disturbances lowered it without ordering the glass further, and relaxed its atoms and its period at a fixed area. It is one model of many possible local structures.", "method": "XPS binding energies by ΔSCF in VASP 6.6.1, with plane waves to 420 eV and PAW potentials, in the screened hybrid HSE06, the meta-GGA r²SCAN and the GGA PBEsol, each self-consistent. A binding energy is the total energy with one core electron taken from one atom, less the ground state's, with the atoms held. The valence electrons relax about the hole. The hole is spherical and has no spin, and the other core electrons are frozen, so there are no multiplets, spin–orbit splittings, satellites or widths. The structures were relaxed beforehand in our DFT code's HSE06. The runs have the one k-point (¼, ¼, ¼). The electron leaves the cell, and the hole's periodic images are removed by this study's own solution of Komsa and Pasquarello's model, with the layers' calculated optical permittivities. That leaves a lone hole at its nearest interface, with the thick layer on each side going on for ever, and with any layer of under 8.5 Å between them as it is. No layer has free carriers. The defect has the lowest form that a search found near its site, from starts that were built by rule or proposed by learned potentials. It's named as it was built, and its bonds show what it became. Only a few of the added and near atoms have a hole. Most near ones were picked for a bond to an added atom or for the largest change of their potential in our DFT code, so they aren't typical. Each charge has the spin that a search for lower electronic states found in our DFT code, and keeps it with the hole. Of the charges that stayed at the defect, those given are up to three that HSE06 has lowest as the Fermi level crosses the upper half of the gap of amorphous In₂O₃, with the one at its top, and the neutral one of a bare O vacancy. None under −4 was tried, and those over +4 only for some impurities and added protons. The defect's own images are removed by that model too, with static permittivities, and its cell is lined up with the clean stack at the far atoms. The PAW files are F, Hf_sv_GW, In_d and O. VASP's warning from BRMIX comes once, as a charged cell's run starts from neutral atoms' densities, and is harmless there. Where mixing didn't settle, a run went on by direct minimisation, and any error from FEXCP is that first try's.", "known_errors": "Against measurements, this study's HSE06 values (r²SCAN's at metals) were off on average by 0.32 eV (28.4%) in 55 shifts of atoms at interfaces or defects (with the right sign in 50 of the 51 of 0.3 eV or more), 0.33 eV (12.1%) in 16 shifts between layers (with the right sign in 16 of the 16 of 0.3 eV or more) and 0.42 eV (42% of a typical shift of 1 eV) in 38 lines counted from another element's or from a metal's Fermi level. Our marks are 25% with nine right signs in ten for each of the first two groups, and 0.5 eV for the third. By those, the first misses. Without GeO₂'s values, whose miss led us to change Ge's PAW file, the first group was 0.29 eV (26.6%) off, and the first misses. 49 more measured values have no calculated one. A measured peak's assignment to a bonding is itself often inferred, and some were measured on another shell, as Ga's and Ge's 3d. Of the shifts in the first two groups, In's 2 were 0.20 eV (41%) off, too small; O's 12 were 0.50 eV (32.1%) off. As a test of the frozen core, HSE06's shifts between gas molecules were set against all-electron ΔSCF in PySCF: F 1s was, on average over 9 shifts, 0.05 eV (3%) off, mostly too large; In 3d was, in one shift, within 0.01 eV (1%); O 1s was, on average over 15 shifts, 0.02 eV (1%) off. In r²SCAN, a cell of twice the area moved six shifts in three clean stacks by up to 0.04 eV (4% of a shift of 1 eV), and a 4 × 4 mesh of k-points by up to 0.01. A shift between two layers includes this model's interface dipole. Its error can only be judged from the band offsets, which have the functional's own error too. Over this study's defects the size checks average 0.02, 0.03 and 0.07 eV at charges 0, ±1 and ±2 (about 9, 3 and 6% of the initial-state changes), though far-reaching forms have none. At ±3 and ±4, where few have one, the correction for the defect's images averages 0.4 eV (25%). No higher charge has one, so those are the least sure. ", "notes": ["With the defect in charge 0, 5 bonds beyond the defect's own atoms have formed or broken, so the changes include a rearrangement of the stack."], "conventions": "A shift is positive where the binding energy is higher, and counts from a layer's mean line in the clean stack: In 3d and O 1s from that of the amorphous In₂O₃. A mean line is that of the layer's regular inner atoms, with their mean initial state and the mean screening of up to three of them. A shift's initial-state part is that of the core's Kohn–Sham level in the ground state, and its final-state part is the rest, which comes from how the hole is screened. Each binding energy is calculated as a difference from the same line in a gas, and put on an absolute scale by the measured F 1s at 694.23 eV in HF (as given in Huang, J. Chem. Theory Comput., 20, 7990, 2024) and O 1s at 539.9 eV in H₂O (as given in Huang, J. Chem. Theory Comput., 20, 7990, 2024). A shift uses no measured value. The valence edge of amorphous In₂O₃ is its bulk's, at the layer's middle in the clean stack, in each functional's own bands, and a crystal's includes spin–orbit coupling. Its distance from this cell's last filled level is our DFT code's, with r²SCAN's for PBEsol. A measurement from the Fermi level is higher by that level's height over the edge. An IAO charge is an atom's charge in our DFT code's intrinsic atomic orbitals, in HSE06, without the hole. Atoms keep their numbers in the clean stack. A depth counts from the plane that divides two layers, which an interface's own atoms can lie on either side of. Interface 1 is amorphous In₂O₃ under amorphous HfO₂. Interface 2 is amorphous In₂O₃ over amorphous HfO₂. Added atoms follow the last. A change is an atom's binding energy with the defect, less its own in the clean stack. Places in Å count from the defect's centre, with z across the layers.", "mean_lines_of_the_clean_stack": [{"line": "In 3d", "layer": "amorphous In₂O₃", "inner_atoms": 30, "of_which_a_hole_counts_in_the_mean": 3, "shift_eV": "the zero", "In 3d binding energy from the valence edge of amorphous In₂O₃, less that of gaseous InCl₃ from the vacuum, eV": {"HSE06": -11.24, "r²SCAN": -10.57, "PBEsol": -10.33}, "standard_deviation_of_their_initial_state_shifts_in_PBEsol_eV": 0.19, "slope_of_the_layer's_initial_state_shifts_along_z_in_PBEsol_eV_per_nm": -0.18, "part of the line that is screening by the other layers, in the continuum model, eV": 0.0}, {"line": "O 1s", "layer": "amorphous In₂O₃", "inner_atoms": 43, "of_which_a_hole_counts_in_the_mean": 3, "shift_eV": "the zero", "O 1s binding energy from the valence edge of amorphous In₂O₃, eV": {"HSE06": 527.44, "r²SCAN": 528.15, "PBEsol": 528.51}, "standard_deviation_of_their_initial_state_shifts_in_PBEsol_eV": 0.33, "slope_of_the_layer's_initial_state_shifts_along_z_in_PBEsol_eV_per_nm": -0.18, "part of the line that is screening by the other layers, in the continuum model, eV": 0.0}, {"line": "O 1s", "layer": "amorphous HfO₂", "inner_atoms": 40, "of_which_a_hole_counts_in_the_mean": 3, "shift_eV": {"HSE06": 0.18, "r²SCAN": 0.19, "PBEsol": 0.23}, "O 1s binding energy from the valence edge of amorphous In₂O₃, eV": {"HSE06": 527.63, "r²SCAN": 528.35, "PBEsol": 528.74}, "standard_deviation_of_their_initial_state_shifts_in_PBEsol_eV": 0.23, "slope_of_the_layer's_initial_state_shifts_along_z_in_PBEsol_eV_per_nm": 0.0, "part of the line that is screening by the other layers, in the continuum model, eV": 0.0}], "the_same_atoms_in_the_clean_stack": [{"atom": "In30", "place": "4.5 Å into the amorphous In₂O₃ from interface 1", "bonds_angstrom": {"O217": 2.059, "O173": 2.117, "O128": 2.157, "O70": 2.164, "O86": 2.18}, "iao_charge": 1.22, "In 3d shift, eV": {"HSE06": -0.02, "r²SCAN": -0.03, "PBEsol": -0.01}, "parts_of_PBEsol's_shift_eV": {"initial_state": -0.04, "final_state": 0.03}}, {"atom": "O70", "place": "4.8 Å into the amorphous In₂O₃ from interface 1", "bonds_angstrom": {"In30": 2.164, "In1": 2.198, "In20": 2.209, "In4": 2.256}, "iao_charge": -0.8, "O 1s shift, eV": {"HSE06": 0.39, "r²SCAN": 0.37, "PBEsol": 0.34}, "parts_of_PBEsol's_shift_eV": {"initial_state": 0.42, "final_state": -0.08}}], "with_the_defect": [{"charge": "0", "net_spin_moment_mu_B": 0, "Fermi levels at which our DFT code's HSE06 has it lowest of the charges that stayed at the defect, in eV over the valence edge of amorphous In₂O₃ where that layer comes nearest, in a gap of 2.04 eV": [1.0], "place": "5.5 Å into the amorphous In₂O₃ from interface 1", "new_bonds_angstrom": {"In3–F252": 2.36, "In12–F252": 2.34, "In30–F251": 2.37, "In30–F252": 2.3, "In51–O61": 2.28, "In52–F251": 2.34}, "broken_bonds_angstrom": {"In20–O117": 2.88, "In24–O61": 3.04, "In39–O109": 2.8, "In51–O83": 2.87}, "atoms_with_a_hole": [{"atom": "F251", "which": "added", "place": "6.6 Å into the amorphous In₂O₃ from interface 1", "bonds_angstrom": {"In52": 2.34, "In30": 2.368}, "bond_angles_degrees": [115], "iao_charge": -0.54, "F 1s binding energy from the valence edge of amorphous In₂O₃, eV": {"HSE06": 682.06, "r²SCAN": 682.86, "PBEsol": 682.89}}, {"atom": "F252", "which": "added", "place": "3.3 Å into the amorphous In₂O₃ from interface 1", "bonds_angstrom": {"In30": 2.297, "In12": 2.341, "In3": 2.355}, "bond_angles_degrees": [93, 97, 158], "iao_charge": -0.54, "F 1s binding energy from the valence edge of amorphous In₂O₃, eV": {"HSE06": 681.26, "r²SCAN": 682.1, "PBEsol": 682.24}}, {"atom": "In30", "which": "bonded to the added F", "place": "4.4 Å into the amorphous In₂O₃ from interface 1", "bonds_angstrom": {"O217": 2.044, "O173": 2.101, "O128": 2.154, "O70": 2.196, "F252": 2.297, "F251": 2.368}, "iao_charge": 1.27, "In 3d shift, eV": {"HSE06": 0.27, "r²SCAN": 0.27, "PBEsol": 0.23}, "parts_of_PBEsol's_shift_eV": {"initial_state": 0.13, "final_state": 0.1}, "change_eV": {"HSE06": 0.29, "r²SCAN": 0.3, "PBEsol": 0.25}, "parts_of_PBEsol's_change_eV": {"initial_state": 0.17, "final_state": 0.08}}, {"atom": "O70", "which": "2.8 Å from the defect's centre", "place": "4.8 Å into the amorphous In₂O₃ from interface 1", "bonds_angstrom": {"In20": 2.156, "In30": 2.196, "In4": 2.21, "In1": 2.272}, "iao_charge": -0.79, "O 1s shift, eV": {"HSE06": 0.62, "r²SCAN": 0.6, "PBEsol": 0.56}, "parts_of_PBEsol's_shift_eV": {"initial_state": 0.65, "final_state": -0.09}, "change_eV": {"HSE06": 0.23, "r²SCAN": 0.22, "PBEsol": 0.21}, "parts_of_PBEsol's_change_eV": {"initial_state": 0.22, "final_state": -0.01}}], "near_atoms_angstrom": {"In30": [0.04, 0.72, 1.1], "F251": [-0.6, 0.4, -1.16], "O128": [1.99, 0.71, 0.18], "O217": [-1.41, -0.57, 1.73], "F252": [1.32, -0.83, 2.2], "In34": [-2.42, -1.45, -0.05], "O70": [-1.15, 2.52, 0.65], "In52": [0.66, 1.62, -2.71], "O173": [0.97, 1.86, 2.6], "In4": [-2.38, 2.14, -1.14], "O85": [-3.42, 0.53, -0.3], "In3": [-0.56, -1.93, 3.08], "In5": [2.9, 1.27, 2.12], "O66": [-0.86, 3.03, -2.27], "In41": [-1.79, -0.85, -3.62], "O69": [-2.88, 1.0, -2.96], "O220": [0.83, -3.34, 2.61], "O61": [4.01, -0.5, 1.68], "In12": [2.86, -2.57, 2.49], "O237": [0.42, -1.53, 4.88], "O107": [3.16, -1.83, 4.45]}, "PBEsol's initial-state changes of the near atoms' lines, with no hole, eV": {"In30 3d": 0.17, "O128 1s": -0.12, "O217 1s": 0.06, "In34 3d": 0.08, "O70 1s": 0.22, "In52 3d": 0.04, "O173 1s": -0.2, "In4 3d": 0.22, "O85 1s": 0.02, "In3 3d": -0.06, "In5 3d": -0.01, "O66 1s": 0.15, "In41 3d": 0.1, "O69 1s": 0.08, "O220 1s": -0.22, "O61 1s": 0.01, "In12 3d": 0.06, "O237 1s": -0.03, "O107 1s": 0.16}}], "agreement_of_the_functionals_on_the_changes": {"margin": 0.1, "all methods": {"on_each_atom's_sign": {"agree": 2, "disagree": 0}, "on_each_pair's_order": {"agree": 0, "disagree": 0, "too_close_to_tell": 1}}, "r²SCAN against HSE06": {"on_each_atom's_sign": {"agree": 2, "disagree": 0}, "on_each_pair's_order": {"agree": 0, "disagree": 0, "too_close_to_tell": 1}, "mean_difference": 0.0, "mean_absolute_difference_as_percent_of_the_mean_size": 3.8, "mean_absolute_difference_in_changes_between_atoms_as_percent_of_their_mean_size": null}, "PBEsol against HSE06": {"on_each_atom's_sign": {"agree": 2, "disagree": 0}, "on_each_pair's_order": {"agree": 0, "disagree": 0, "too_close_to_tell": 1}, "mean_difference": -0.03, "mean_absolute_difference_as_percent_of_the_mean_size": 11.5, "mean_absolute_difference_in_changes_between_atoms_as_percent_of_their_mean_size": null}}, "median minutes for one hole on 32 CPUs, with each functional starting from the last one's orbitals": {"PBEsol": 7.0, "r²SCAN": 6.2, "HSE06": 48.5}, "run_times": ["single points of the ground state in VASP, in PBEsol, then r²SCAN, then HSE06, 2 runs (250 to 251 atoms): 4,878 to 4,957 s each on 32 vCPUs (Intel Xeon).", "single points with a core hole in VASP, in PBEsol, then r²SCAN, then HSE06, 15 runs (250 to 251 atoms): 2,751 to 7,631 s each on 32 vCPUs (AMD EPYC, Intel Xeon)."]}